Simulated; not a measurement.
{"formula": "Na4PuO4(OH)3·2H2O", "space_group": "P-1", "property": "vacancy", "of": {"defect": "Na vacancy", "site": ["Na", "2i", 0.4465, 0.1591, 0.9243], "charge": 0}, "method": {"name": "r²SCAN supercell, relaxed in a fixed cell", "program": "dft", "known_error": "In 25 pure metals the vacancy's energy was 0.3 eV from the measured one on average and up to 1.1 eV off, and five vacancies other than O's in compounds with a gap were 0.2 to 1.1 eV too low; no alloy or metallic compound was checked, and of magnetic compounds only two oxides, whose O vacancies were 0.3 and 0.9 eV too high."}, "notes": ["It is in a ferromagnetic supercell of 126 atoms that repeats every 11.2 Å.", "In the compound the chemical potential of Na is at most its element's, and wherever it is lower, the vacancy costs less by as much.", "Only the neutral defect was calculated, though in a crystal with a gap a charged one may cost less.", "An element's sites are numbered in the order in which the structure lists them.", "The values leave out spin–orbit coupling.", "The remaining notes are on the crystal's structure and ground state.", "A partly filled 5f shell has several states in r²SCAN, and a calculation can end in one that is up to 0.1 eV per atom above the lowest, with another gap and another ranking of the magnetic orders.", "r²SCAN puts the filled 5f levels of plutonium too high and the empty ones too low, so the real gap may be much wider than r²SCAN's, as it was by 1.5 to 2 eV in our tests of three dioxides.", "With spin–orbit coupling a gap in r²SCAN is usually too narrow, so it needn't be nearer the real one than the gap without.", "r²SCAN can choose the wrong magnetic order, or give one to a crystal that really has none."], "caution": "Some of these results are doubtful; see the notes after them.", "values": {"formation_energy_with_its_atom_put_in_its_element_eV": 4.8, "the_same_with_no_atom_moved_eV": 5.4, "element_as": "bcc Na (space group Im-3m)", "change_of_net_moment_muB": null}, "structure": {"cell": {"a": 5.902, "b": 8.029, "c": 10.823, "alpha": 104.33, "beta": 101.17, "gamma": 106.42}, "sites": [["Na", "2i", 0.0241, 0.2193, 0.0931], ["Na", "2i", 0.1146, 0.3518, 0.4249], ["Na", "2i", 0.2895, 0.0329, 0.584], ["Na", "2i", 0.4465, 0.1591, 0.9243], ["Pu", "2i", 0.1351, 0.9144, 0.2485], ["O", "2i", 0.017, 0.1979, 0.5964], ["O", "2i", 0.0788, 0.9477, 0.7471], ["O", "2i", 0.1081, 0.2722, 0.8958], ["O", "2i", 0.2504, 0.5801, 0.637], ["O", "2i", 0.2566, 0.6327, 0.8836], ["O", "2i", 0.2912, 0.0362, 0.0932], ["O", "2i", 0.3161, 0.4506, 0.2789], ["O", "2i", 0.3515, 0.7812, 0.2411], ["O", "2i", 0.3771, 0.1038, 0.3916], ["H", "2i", 0.0873, 0.3304, 0.6312], ["H", "2i", 0.206, 0.5101, 0.8914], ["H", "2i", 0.2534, 0.6135, 0.7864], ["H", "2i", 0.3511, 0.687, 0.6217], ["H", "2i", 0.327, 0.5688, 0.2665], ["H", "2i", 0.4272, 0.147, 0.1471], ["H", "2i", 0.4895, 0.4545, 0.3096]], "relaxed_in": "r²SCAN", "starting_structure": "a measured one from the Crystallography Open Database"}, "ground_state": {"method": "r²SCAN", "program": "dft", "energy_above_hull_meV_per_atom": 0, "magnetic_order": "ferromagnetic", "kind_of_order_is_decided_in_this_method": false}, "notes_on_the_results": {"notes": ["Of the sites that DFT relaxed, the cheapest is Na4.", "Relaxing moves the nearest atoms: 6 O by between 0.08 Å inwards and 0.09 Å outwards; 2 H by 0.41 to 1.02 Å inwards. The distances that shorten by 0.4 Å or more, to under 3.6 Å, are 1 H–Na from 3.41 to 2.87 Å, 1 H–O from 2.32 to 1.90 Å, 1 H–O from 3.28 to 2.71 Å, 1 H–O from 3.59 to 2.95 Å, 1 H–O from 4.11 to 3.03 Å, 1 H–H from 3.16 to 2.59 Å and 2 more, which may include new bonds.", "The crystal's gap in r²SCAN is 2.30 eV, and the vacancy leaves 3.0 empty states in it, about 1.8 eV above the valence band, and 1.0 holes in the valence band or near it. Further empty levels lie down to about 0.3 eV under the conduction band.", "Many real oxides, nitrides and halides trap a hole on one or two anions beside a cation's vacancy, and a functional without exact exchange tends to spread it. So such a vacancy's empty levels may lie much deeper in the gap, and nothing here shows that it is a shallow acceptor.", "A learned potential (PET-OMat) gave DFT its first guesses, and found no other low minimum by pushing the atoms around this vacancy. From the undistorted crystal, DFT reached the same energy. Also relaxed: Na3, 0.11 eV higher (its largest move is H's 1.71 Å); Na1, 0.16 eV higher (its largest move is H's 0.97 Å); Na2 from its first guess, 0.26 eV higher (its largest move is H's 1.33 Å); Na2 from a pushed guess, 0.29 eV higher.", "The net moment changed by −0.56 μB, which can't be trusted, since so small a cell shares the vacancy's electrons or holes between the two spins.", "The supercell may have ended in another state of the 5f electrons than the perfect crystal, which would shift this energy.", "The remaining notes are on the crystal's structure and ground state.", "The ground state's moments on plutonium are the spins alone, without the orbital moments that spin–orbit coupling brings. The real moments on plutonium, and their order, may be quite different, or they may vanish.", "The magnetic order is undecided, since the lowest states are too close to rank with confidence."]}, "run_times": {"this_property": ["The learned potential PET-OMat, relaxations of a supercell with a vacancy (125 atoms, 4 defect positions): 11 min on 16 vCPUs (AMD EPYC).", "r²SCAN relaxation in a fixed cell, 11 runs (8 k-points, spin-polarised): from 15 min (126 atoms, 4 steps) to 84 min (125 atoms, 25 steps) on 16 vCPUs, summing to 8.4 h.", "r²SCAN single point, 17 runs (spin-polarised): from 41 s (42 atoms, 24 k-points) to 23 min (125 atoms, 18 k-points) on 16 vCPUs (AMD EPYC), summing to 2.7 h.", "r²SCAN single point (125 atoms, 8 k-points, spin-polarised): 17 min on 32 vCPUs (AMD EPYC).", "r²SCAN single point, with its SCF unconverged (125 atoms, 8 k-points, spin-polarised): 14 min on 16 vCPUs (AMD EPYC).", "Together these used 193 vCPU-hours.", "Its runs, timed or not, include those on the perfect crystal, but not any shared ones behind its element's energy."]}}